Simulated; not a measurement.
{"formula": "C12H13N3O4", "space_group": "Cc", "property": "effective masses", "method": {"name": "r²SCAN+rVV10 without spin–orbit coupling or phonons, as the bare bands' conductivity masses, averaged over each edge's carriers at 300 K", "program": "The DFT code and BoltzTraP2 26.3.1"}, "notes": ["A carrier's mass is the harmonic mean over directions.", "The distance to the next band is the least at one k-point, among the states within 0.1 eV of the edge.", "A density-of-states mass gives the effective density of states at 300 K, and can lie under the conductivity mass where a band isn't parabolic.", "Values are capped at 50 mₑ. A heavier mass is only rough, and the interpolation's noise can make it far too light.", "Coordinates of k are in the reciprocal axes of the conventional cell.", "The remaining notes are on the crystal's structure and ground state.", "In a crystal of molecules, the gap in r²SCAN+rVV10 was typically 35 to 45% narrower than by G₀W₀ in our tests."], "structure": {"cell": {"a": 13.028, "b": 12.951, "c": 9.257, "beta": 130.78}, "sites": [["C", "4a", 0, 0.0226, 0], ["C", "4a", -0.0001, 0.3105, 0.0385], ["C", "4a", 0.1182, 0.386, 0.7632], ["C", "4a", 0.1519, 0.4815, 0.8531], ["C", "4a", 0.2091, 0.3336, 0.7586], ["C", "4a", 0.276, 0.4736, 0.432], ["C", "4a", 0.3027, 0.2072, 0.1503], ["C", "4a", 0.3355, 0.377, 0.845], ["C", "4a", 0.3675, 0.4759, 0.9264], ["C", "4a", 0.3599, 0.2961, 0.2538], ["C", "4a", 0.4394, 0.1044, 0.4258], ["C", "4a", 0.4616, 0.2895, 0.4553], ["H", "4a", 0.0062, 0.018, 0.8875], ["H", "4a", 0.0204, 0.3511, 0.6952], ["H", "4a", 0.0777, 0.319, 0.1913], ["H", "4a", 0.0852, 0.023, 0.6187], ["H", "4a", 0.0914, 0.1399, 0.2104], ["H", "4a", 0.082, 0.4777, 0.3589], ["H", "4a", 0.1822, 0.2595, 0.6877], ["H", "4a", 0.2245, 0.2076, -0.0034], ["H", "4a", 0.3019, 0.3982, 0.4987], ["H", "4a", 0.3004, 0.0488, 0.1489], ["H", "4a", 0.3244, 0.3695, 0.1801], ["H", "4a", 0.4011, 0.2581, 0.8022], ["H", "4a", 0.4657, 0.0265, 0.4811], ["O", "4a", 0.2266, 0.2094, 0.4623], ["O", "4a", 0.2271, 0.0422, 0.4675], ["O", "4a", 0.3553, 0.1282, 0.7337], ["O", "4a", 0.4316, 0.3285, 0.8544], ["N", "4a", 0.0223, 0.1276, 0.0672], ["N", "4a", 0.2691, 0.1275, 0.5541], ["N", "4a", 0.3418, 0.1137, 0.2346]], "relaxed_in": "r²SCAN+rVV10", "starting_structure": "a measured one from the Crystallography Open Database"}, "values": {"electron_mass_mₑ": 21, "electron_masses_by_direction_mₑ": {"along b": 16, "at 10° from the normal to the ab plane": 21, "at 10° from a": 30}, "electron_density_of_states_mass_mₑ": 15, "effective_density_of_conduction_states_at_300_K_per_cm3": 1.4e+21, "conduction_bottom_at": "near k = (0.12, 0, −0.49)", "distance_to_the_next_conduction_band_eV": 0.0, "hole_mass_mₑ": 9.4, "hole_masses_by_direction_mₑ": {"along c": 3.2, "along b": "over 50", "normal to the bc plane": "over 50"}, "hole_density_of_states_mass_mₑ": 12, "effective_density_of_valence_states_at_300_K_per_cm3": 1e+21, "valence_top_at": "near k = (0.34, 0, 0.02)", "distance_to_the_next_valence_band_eV": 0.03}, "ground_state": {"method": "r²SCAN+rVV10", "program": "dft", "energy_above_hull_meV_per_atom": 303, "magnetic_order": "none"}, "notes_on_the_results": {"notes": ["Holes, whose edge lies at a point near k = (0.34, 0, 0.02): 3.21 mₑ along c, 280 along b and 320 normal to the bc plane, with a harmonic mean of 9.43. Their density-of-states mass, with all bands and valleys, is 11.8 mₑ. At the edge's own wavevector, the next band lies 0.20 eV lower. Among the states within 0.1 eV of the edge, that vertical distance falls to about 0.03 eV.", "The remaining notes are on the crystal's structure and ground state.", "Its volume ends 7% smaller and its cell's c ends 8% shorter than in the measured structure from which it began. The calculation leaves out thermal and zero-point expansion."], "on_the_method": {"known_error": "We have no test on crystals of molecules or on bands as narrow as its electrons' and holes', whose masses depend strongly on the functional, and whose real carriers often hop as small polarons."}}, "run_times": {"this_property": ["r²SCAN+rVV10 single point with band energies, 6 runs (64 atoms, 16 k-points): from 15 s (bands at 2 k-points) to 6.9 min (bands at 320 k-points) on 16 vCPUs, summing to 14 min.", "BoltzTraP2, band interpolation and Boltzmann transport (64 atoms, 8 bands, 476 irreducible k-points): 4 s on 4 vCPUs (AMD EPYC).", "Together these used 3.9 vCPU-hours."]}}